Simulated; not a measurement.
{"formula": "TmTaO4", "space_group": "P2/c", "property": "large polarons", "method": {"name": "r²SCAN, by Fröhlich's model and Feynman's solution of it, from the band masses, the Born charges and the vibrations at Γ", "program": "our DFT code", "known_error": "In our tests on six simple semiconductors and halides, the electrons' coupling lay within 20% of the value that follows from measurements in five (listed by Devreese, arXiv:cond-mat/0004497) and was half of it in CuCl (whose measured phonon we took from memory), and holes, edges of d or f bands and compounds of Pb, Bi or Po weren't tested; none of those tests used our PAW files with 4f in the core."}, "notes": ["Spin–orbit coupling is left out. Where an edge is made of the levels of Ta, other than s levels, it can change that carrier's mass severalfold, and the other values change with the mass.", "With 4f held in the core, the band edges are those of the other electrons, and the real crystal may have a 4f level between them.", "Masses are in electron masses, at the polar phonons' energy from each band edge, and α is the Fröhlich coupling. The model leaves out short-range forces, which can trap a carrier whatever its α.", "Here k is in the reciprocal vectors of the cell that is given.", "The remaining notes are on the crystal's structure and ground state.", "Tm is calculated as trivalent, with its 4f electrons held in the core, so their moment and levels are left out. Its PAW file is pslibrary's, regenerated with an added f projector that was set by agreement with VASP.", "Tm's empty 4f level may really lie below the conduction band, and narrow the gap.", "The gap in r²SCAN is usually too narrow, unless a real 4f level lies inside it.", "The ground state's values with spin–orbit coupling are our DFT code's without it, plus the changes that VASP finds in r²SCAN, since our DFT code can't add it with our PAW files that hold 4f electrons in the core."], "caution": "Some of these results are doubtful; see the notes after them.", "structure": {"cell": {"a": 5.058, "b": 5.388, "c": 5.244, "beta": 96.21}, "sites": [["Tm", "2e", 0, 0.2339, 0.25], ["Ta", "2f", 0.5, 0.6988, 0.25], ["O", "4g", 0.2485, 0.0793, 0.5942], ["O", "4g", 0.2647, 0.437, 0.9923]], "relaxed_in": "r²SCAN", "starting_structure": "a calculated one from the Materials Project"}, "values": {"electron_frohlich_coupling": 3.47, "electron_polaron_binding_meV": 256, "electron_polaron_mass_m_e": 4.5, "hole_frohlich_coupling": 3.68, "hole_polaron_binding_meV": 271, "hole_polaron_mass_m_e": 5.6, "mean_longitudinal_polar_phonon_meV": 70}, "ground_state": {"method": "r²SCAN", "program": "our DFT code", "energy_above_hull_meV_per_atom": 0, "magnetic_order_without_4f_moments": "none"}, "notes_on_the_results": {"notes": ["ε∞ is 4.33 and ε₀ is 16.4, and 1/ε∞ − 1/ε₀, as a mean over directions, is 0.169. The longitudinal polar modes that screen most lie between 34 and 102 meV.", "Electrons, at a point near k = (0.34, 0.5, 0.35): the conductivity mass is 2.0, and α uses ⟨√m⟩² = 2.1. Summed over the polar modes, α is 3.47, and with a mean phonon of 70 meV the length √(ħ/2mω) is 5.1 Å. The polaron is bound by 256 meV, and its mass is 4.5. So heavy a carrier, with so short a length, may really be a small polaron, which this model doesn't describe.", "Holes, at Γ: the conductivity mass is 2.1, and α uses ⟨√m⟩² = 2.3. Summed over the polar modes, α is 3.68, and with a mean phonon of 70 meV the length √(ħ/2mω) is 4.9 Å. The polaron is bound by 271 meV, and its mass is 5.6. With the band's anisotropy, the coupling is taken to add to the polaron's mass as α = 4.10 would in a round band. By direction and band, the masses run from about 1.1 to 4.0 or more, so one mass stands for them only roughly. So heavy a carrier, with so short a length, may really be a small polaron, which this model doesn't describe."]}, "run_times": {"this_property": ["Our DFT code, r²SCAN DFPT Γ-point phonons, permittivity and Born charges with their ground state (12 atoms, 72 k-points, 288-point k-mesh for the field's response in a reduced basis, 8×8×8 k-mesh for the sum of the electric susceptibility): 3.2 min on 16 vCPUs (AMD EPYC).", "Our DFT code, r²SCAN single point with band energies (12 atoms, 72 k-points, bands at 393 k-points): 12 s on 16 vCPUs (AMD EPYC).", "Our DFT code, r²SCAN single point with band energies, 2 runs (12 atoms, 72 k-points): 8 s (bands at 1 k-point) and 11 s (bands at 105 k-points) on 4 vCPUs (AMD EPYC).", "Together these used 56 vCPU-minutes."]}}